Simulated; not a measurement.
{"formula": "Sc4NiAl", "space_group": "F-43m", "property": "a calculation that gave no result", "of": {"calculation": "magnetocrystalline anisotropy", "settings": {"functional": "r2SCAN", "self-consistent": false}}, "method": {"name": "magnetocrystalline anisotropy, for the crystal as relaxed in r²SCAN", "program": "dft"}, "caution": "The crystal's structure or ground state is in some doubt; see the notes after the results.", "structure": {"cell": {"a": 12.474}, "sites": [["Sc", "16e", 0.1017, 0.1017, 0.1017], ["Sc", "24f", 0.3124, 0, 0], ["Sc", "24g", 0.5595, 0.25, 0.25], ["Ni", "16e", 0.8935, 0.8935, 0.8935], ["Al", "16e", 0.3302, 0.3302, 0.3302]], "relaxed_in": "r²SCAN", "starting_structure": "a calculated one from the Alexandria database"}, "ground_state": {"method": "r²SCAN", "program": "dft", "energy_above_hull_meV_per_atom": 0, "magnetic_order": "ferromagnetic"}, "notes_on_the_results": {"notes": ["No orbital moments are given, since the spins' response to spin–orbit coupling could not be solved. By its cubic symmetry the crystal has no anisotropy of second order.", "The remaining notes are on the crystal's structure and ground state.", "DFT often gives a metal weak moments that the real one lacks, so this one's may not be real."]}, "run_times": {"this_calculation": ["r²SCAN single point with force-theorem magnetic anisotropy, stopped by an error (24 atoms, 5×5×5 k-mesh, spin-polarised): 95 s on 16 vCPUs (AMD EPYC)."]}}